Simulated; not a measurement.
{"formula": "CuTe2I", "space_group": "P2_1/c", "property": "surface energy and band edges", "of": {"face": "(0 0 1)", "termination": "I, with 2 Te at 0.41 Å beneath it as cut"}, "method": {"name": "r²SCAN+rVV10 on a slab, with HSE06 for the band edges that are marked so", "program": "dft", "known_error": "In our tests on ten faces, ionisation energies were on average 0.4 eV off in HSE06 and 0.8 in r²SCAN, and up to 1.1 and 1.7 too low (MgO), and seven faces' affinities 0.3 and 0.4 eV off on average, and up to 0.9 and 1.2; the surface energy is untested."}, "notes": ["Layers, chains or molecules can stay where the learned potential left them, with forces under the limit, so the outer atoms' moves are unsure.", "The cut breaks no bond between nearest neighbours.", "The slab is bare and stoichiometric. A learned potential (PET-OMat) chose its cut and starting positions, from which r²SCAN+rVV10 relaxed it, with its middle held. A reconstruction may have been missed.", "The values leave out spin–orbit coupling.", "The remaining notes are on the crystal's structure and ground state.", "r²SCAN+rVV10 puts Cu's and Ag's filled d levels too high, so such a compound's gap is typically 0.6 to 1.1 eV too narrow, and can close."], "caution": "The crystal's structure or ground state is in some doubt; see the notes after the results.", "values": {"surface_energy_J_per_m2": 0.18, "cleavage_energy_meV_per_A2": 22.0, "ionisation_energy_eV": 5.34, "electron_affinity_eV": 4.46, "ionisation_energy_hse06_eV": 5.75, "electron_affinity_hse06_eV": 4.29, "gap_at_face_eV": 0.88, "tensile_surface_stress_averaged_over_directions_N_per_m": 0.1, "outer_atoms_move_out_from_slab_middle_A": {"I": 0.07}}, "structure": {"cell": {"a": 8.658, "b": 5.013, "c": 12.852, "beta": 115.95}, "sites": [["Cu", "4e", 0.1909, 0.1422, 0.2507], ["Te", "4e", 0.2819, 0.0076, 0.646], ["Te", "4e", 0.42, 0.7063, 0.854], ["I", "4e", 0.0936, 0.1054, 0.8896]], "relaxed_in": "r²SCAN+rVV10", "starting_structure": "a measured one from the Crystallography Open Database", "slab": {"atoms": 32, "thickness_A": 23.1, "surface_cell": {"a": 5.01, "b": 8.66, "gamma": 90.0}}}, "ground_state": {"method": "r²SCAN+rVV10", "program": "dft", "energy_above_hull_meV_per_atom": 0, "magnetic_order": "none"}, "notes_on_the_results": {"notes": ["The remaining notes are on the crystal's structure and ground state.", "Learned potentials relaxed some other structures of this formula and put them higher, and DFT didn't calculate them, so one may still be lower."]}, "run_times": {"this_property": ["The learned potential PET-OMat, first guess at the structure, which DFT may not use (16 atoms): 15 s on 4 vCPUs (Intel Xeon).", "The learned potential PET-OMat, screening and relaxations of candidate slabs, 3 runs (at most 128 atoms): from 32 s (1 face) to 8.5 min (14 faces) on 16 vCPUs, summing to 10 min.", "r²SCAN+rVV10 relaxation in a fixed cell, 6 runs (cell with vacuum): from 33 s (32 atoms, 15 k-points, 2 steps) to 1.8 min (48 atoms, 10 k-points, 2 steps) on 16 vCPUs, summing to 6.3 min.", "r²SCAN+rVV10 single point, 10 runs: from 16 s (16 atoms, 90 k-points) to 54 s (48 atoms, 18 k-points, cell with vacuum) on 16 vCPUs, summing to 5.1 min.", "r²SCAN+rVV10 single point, 2 runs (cell with vacuum): 34 s (16 atoms, 8 k-points) and 79 s (32 atoms, 4 k-points) on 4 vCPUs (Intel Xeon).", "r²SCAN+rVV10 single point with band energies, 4 runs: from 11 s (16 atoms, 50 k-points, bands at 1 k-point) to 2.1 min (48 atoms, 12 k-points, bands at 18 k-points, cell with vacuum) on 16 vCPUs, summing to 5.2 min.", "r²SCAN+rVV10 single point with band energies (16 atoms, 36 k-points, bands at 1 k-point): 44 s on 4 vCPUs (Intel Xeon).", "HSE06 single point with band energies (16 atoms, 36 k-points, bands at 7 k-points): 51 s on 32 vCPUs (AMD EPYC).", "HSE06 single point, 3 runs (cell with vacuum): from 61 s (16 atoms, 8 k-points) to 3.3 min (32 atoms, 4 k-points) on 16 vCPUs (Intel Xeon), summing to 7.1 min.", "Together these used 9.8 vCPU-hours.", "These runs were for 3 cuts of its faces together."]}}